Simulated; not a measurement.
{"formula": "ZnO", "space_group": "P6_3mc", "property": "point defect", "of": {"defect": "Pd on Zn's site"}, "method": {"name": "r²SCAN supercell at one k-point, searched from several starting structures in PBEsol, corrected for its size, and set against HSE06's band edges, with the energies of the states that are stable or nearly so from a larger supercell of 140 atoms", "program": "VASP 6.6.1, with our DFT code for the band edges and the permittivity, and pydefect 0.10.1 for the correction", "known_error": "Twenty-nine levels of Ti to Cu, nearly all in tetrahedral semiconductors, were 0.2 eV from measured ones on average, but both in gaps of over 3.5 eV were 0.8 too high; formation energies were 0.5 eV off for Schottky and Frenkel pairs, nearly all in halides, and a like calculation of neutral oxygen vacancies was 0.8 eV off; those tests had no larger supercell and no 4d or 5d guest."}, "notes": ["Charges from +2 to −2 were calculated, in a supercell of 72 atoms whose images lie 9.7 Å apart. There, at one mean-value k-point, away from Γ, VASP relaxed 26 defect structures with PBEsol, and then, with r²SCAN, the best at each charge that the defect held. A relaxation stops, often at its first step in the second functional, once it is predicted to gain under 4 meV more in the first or 8 meV in the second, and that gain is counted. One that runs out of steps may have up to 50 meV left. The size correction (after Kumagai and Oba) uses a static permittivity of 8.8 to 9.7 by axis.", "Where Pd has a partly filled d or f shell, its levels are less sure, since r²SCAN misplaces such a shell.", "O₂ is taken as no richer than at 1000 K and 1 bar, and all else is at 0 K.", "The remaining notes are on the crystal's structure and ground state.", "The gap of an oxide of Zn, Cd, In or tetravalent Sn in r²SCAN is often half the real one."], "structure": {"cell": {"a": 3.235, "c": 5.212}, "sites": [["Zn", "2b", "1/3", "2/3", 0], ["O", "2b", "1/3", "2/3", 0.3795]], "relaxed_in": "r²SCAN", "starting_structure": "a measured one from the Crystallography Open Database"}, "values": {"host_band_gap_eV": 2.53, "stable_charges": [1, 0, -1], "transition_levels": [{"charges": "+1/0", "above_valence_band_eV": 1.45, "below_conduction_band_eV": 1.08}, {"charges": "0/-1", "above_valence_band_eV": 2.46, "below_conduction_band_eV": 0.07}], "formation_energy_with_fermi_level_at_valence_band_top_eV": {"+1": 0.78, "0": 2.22, "-1": 4.68, "-2": 7.92}, "formation_energy_with_fermi_level_in_mid_gap_eV": 2.04, "growth_for_these_energies": {"favours_the_defect": "most", "chemical_potentials_from_elements_at_0_K_eV": {"Pd": 0.0, "Zn": -2.1}, "in_equilibrium_with": ["solid PdO from the Materials Project"]}, "unpaired_electrons": {"+1": 3, "0": 2, "-1": 1}, "capture_of_a_carrier": {"charge_before": 0, "captures": "hole", "zero_phonon_line_eV": 1.45, "relaxation_energy_eV": 0.66, "mean_phonon_energy_meV": 38, "huang_rhys_factor": 17.6, "classical_barrier_to_nonradiative_capture_eV": 0.23, "emission_peak_if_radiative_eV": 0.78, "emission_width_at_300_K_eV": 0.47}}, "ground_state": {"method": "r²SCAN", "program": "our DFT code", "energy_above_hull_meV_per_atom": 0, "magnetic_order": "none"}, "notes_on_the_results": {"notes": ["Aligned by the mean electrostatic potential, HSE06's valence-band top lies 0.92 eV below r²SCAN's, and its conduction-band bottom 0.38 eV above r²SCAN's, whose gap is 1.23 eV with the supercell's settings. Unless it is said below, a deep level stays put while those edges move, so its depth changes by that edge's shift.", "With r²SCAN, VASP also relaxed the states that are stable or nearly so in a larger supercell, of 140 atoms whose images lie 12.4 Å apart, and corrected them likewise. That changed their energies by +0.01 eV at +1, +0.02 eV at 0 and −0.04 eV at −1. The results include those changes, while the structures, the relaxation that follows a capture and any other state's energy are the first cell's. Counting from the valence-band top, the first cell alone gave (+1/0) at 1.43 eV; (0/−1) at 2.52 eV.", "At a charge of 0, with two unpaired electrons and 66% of the atoms' spin on one Pd, it has 4 O at 2.13 to 2.17 Å, where Zn had 4 O at 1.97 Å, and lies 0.3 Å off the site. At a charge of −1, with one unpaired electron and 65% of the atoms' spin on one Pd, it has 3 O at 2.06 to 2.47 Å, where Zn had 4 O at 1.97 Å (of which 1 O is now 2.52 Å away), and lies 0.8 Å off the site. At a charge of +1, with three unpaired electrons and 54% of the atoms' spin on one Pd, it has 4 O at 2.06 Å, where Zn had 4 O at 1.97 Å.", "At a charge of 0 the defect can capture a hole from the valence-band top, which frees 1.45 eV. The atoms then move, by 4.8 amu^½ Å in mass-weighted distance, and give 0.66 eV to phonons, so the emission peaks at 0.78 eV. Of that relaxation, 0.18 eV is the correction for the cell's size, mostly for the ions' polarisation beyond it. The motion and its forces are only those within the cell. By the forces that set off that motion, the phonons' mean energy is 38 meV, and so the Huang–Rhys factor is 18. That makes the band 0.37 eV wide at half its height in the cold, and 0.47 eV at 300 K. The two states' parabolas cross 0.23 eV up, which is the classical barrier to capture without light. Any error in HSE06's gap passes into these energies. Stiff modes rule the phonons' mean energy, so the Huang–Rhys factor is a lower bound. This isn't the light of a transition within Pd's own d or f shells, which wasn't calculated. In our tests in GaN, this method's emission peaks were 0.15 to 0.9 eV too low.", "At a charge of −2, where it isn't stable, the last carriers may be the band's own, which only so small a cell holds near the defect. The level (0/−1) lies inside r²SCAN's own conduction band, and would leave the gap if it moved with that edge to HSE06's. The level (0/−1) lies so near the conduction-band bottom that the charge −1 may not be stable. Each charge's spin was chosen at a k-point that splits degenerate levels, and in PBEsol unless another came close there, so a higher one may be the true one. An electron that might trap itself beside it wasn't sought. Only the nearest neighbours are listed, so longer bonds may be left out. HSE06 often makes so wide a gap too narrow, by a few tenths of an eV or, in the widest, by over 2 eV, so levels may lie further from one edge or both than is given, and one just inside the true gap may be missed. The edges' error also passes into the formation energies of charged states, and of those with a shallow or localised carrier.", "The functionals r²SCAN and HSE06 agree that this defect can turn positive (a donor level) or negative (an acceptor level), and that it is stable at a charge of +1, 0 and −1. A level counts here however deep it is, and needn't dope the crystal. Of the levels that can be compared, (+1/0) differs most: r²SCAN and HSE06 put it 57% and 48% of the way up their gaps, and differ by 9% of the gap. These results aren't independent: the hybrid starts from r²SCAN's structures and spins and tries no other charge, and r²SCAN takes HSE06's band edges. The defect wasn't calculated in DD-RSH-CAM.", "Across a series of dopants on Zn's site in this crystal, r²SCAN and HSE06 mostly agree on the trend of the levels that both give as values. Among 14 dopants, 63 pairs of those levels have the same charges and lie at least 5% of the gap apart in some functional, and both put 62 of these pairs in the same order. That leaves out any level that one of them doesn't settle, on which they may agree less. On whether a dopant can turn positive, negative, both or neither anywhere in the gap, they agree for 13 of the 13 whose stable charges both give. DD-RSH-CAM has too few of those levels to be compared."]}, "run_times": {"this_property": ["Our DFT code, r²SCAN single point (4 atoms, 245 k-points): 4 s on 4 vCPUs (Intel Xeon Platinum 8488C).", "Our DFT code, HSE06 single point with band energies (4 atoms, 405 k-points, bands at 1 k-point): 16 s on 16 vCPUs (AMD EPYC).", "Our DFT code, r²SCAN single point with band energies (4 atoms, 486 k-points, bands at 4 k-points): 6 s on 4 vCPUs (Intel Xeon Platinum 8488C).", "Our DFT code, r²SCAN DFPT Γ-point phonons, permittivity and Born charges with their ground state (4 atoms, 600 k-points, further k-points of its own for the field's response): 44 s on 4 vCPUs (Intel Xeon).", "pydefect, finite-size charge corrections, 29 runs: 2 to 3 s each on 4 vCPUs (AMD EPYC), summing to 71 s.", "Its runs, timed or not, include those on the perfect crystal, and any on an element, but not those behind its hull of competing phases."]}}